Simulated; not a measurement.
{"formula": "Tc3Se4I", "space_group": "P2_1/c", "property": "band gap", "method": {"name": "HSE06, without phonons or spin–orbit coupling, but for the values that name the coupling", "program": "dft", "known_error": "We have no test on such crystals, and in our tests on other compounds of early transition metals HSE06 was usually wider than the measured gap, mostly an edge of absorption, by 0.4 to 1.0 eV."}, "notes": ["The change that spin–orbit coupling makes to the gap is from HSE06 made self-consistent with it.", "HSE06's band edges weren't searched for again with the coupling, so its gap with that may really be narrower."], "caution": "The crystal's structure or ground state is in some doubt; see the notes after the results.", "values": {"band_gap_eV": 1.45, "gap_type": "direct", "valence_top_at": "Γ", "conduction_bottom_at": "Γ", "least_direct_gap_eV": 1.45, "band_gap_with_spin_orbit_eV": 1.27, "least_direct_gap_with_spin_orbit_eV": 1.27}, "structure": {"cell": {"a": 6.585, "b": 12.039, "c": 11.313, "beta": 115.6}, "sites": [["Tc", "4e", 0.0355, 0.1422, 0.4492], ["Tc", "4e", 0.0412, 0.0564, 0.6606], ["Tc", "4e", 0.3027, 0.5227, 0.0614], ["Se", "4e", 0.2215, 0.7102, 0.9584], ["Se", "4e", 0.2679, 0.0662, 0.3412], ["Se", "4e", 0.2996, 0.6029, 0.2634], ["Se", "4e", 0.3679, 0.1637, 0.6675], ["I", "4e", 0.112, 0.1335, 0.9084]], "relaxed_in": "r²SCAN+rVV10", "starting_structure": "a calculated one from the Materials Project"}, "ground_state": {"method": "r²SCAN+rVV10", "program": "dft", "energy_above_hull_meV_per_atom": 0, "band_gap_eV": 1.03, "band_gap_with_spin_orbit_eV": 0.86, "magnetic_order": "none"}, "notes_on_the_results": {"notes": ["The remaining notes are on the crystal's structure and ground state.", "The ground state's band edges weren't searched for again with spin–orbit coupling, so its gap with that may be too wide."]}, "run_times": {"this_property": ["HSE06 single point with band energies (32 atoms, 12 k-points, bands at 7 k-points): 60 s on 32 vCPUs (AMD EPYC).", "HSE06 single point (32 atoms, 6 k-points): 16 s on 32 vCPUs (AMD EPYC).", "HSE06+SOC single point (32 atoms, 6 k-points): 2.8 min on 32 vCPUs (AMD EPYC).", "Together these used 2.2 vCPU-hours."]}}